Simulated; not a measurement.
{"formula": "RbCoCr2O8", "space_group": "P-1", "property": "effective masses", "method": {"name": "r²SCAN+U without spin–orbit coupling or phonons, as the bare bands' conductivity masses, averaged over each edge's carriers at 300 K", "program": "The DFT code and BoltzTraP2 26.3.1"}, "notes": ["A carrier's mass is the harmonic mean over directions.", "The distance to the next band is the least at one k-point, among the states within 0.1 eV of the edge.", "Values are capped at 50 mₑ. A heavier mass is only rough, and the interpolation's noise can make it far too light.", "Coordinates of k are in the reciprocal axes of the conventional cell.", "The remaining notes are on the crystal's structure and ground state.", "In a compound of low-spin Fe, Co or Ni without moments, the gap in r²SCAN+U can be too wide as well as too narrow."], "caution": "Some of these results are doubtful; see the notes after them.", "values": {"electron_mass_mₑ": 3.6, "electron_masses_by_direction_mₑ": {"at 3° from [1−10]": 1.4, "at 3° from [110]": 8.5, "at 4° from the normal to the ab plane": 31}, "electron_density_of_states_mass_mₑ": 7.6, "effective_density_of_conduction_states_at_300_K_per_cm3": 5.2e+20, "conduction_bottom_at": "Γ", "distance_to_the_next_conduction_band_eV": 0.32, "hole_mass_mₑ": 4.9, "hole_masses_by_direction_mₑ": {"at 8° from [1−10]": 2.0, "at 5° from [110]": 9.6, "at 2° from the normal to the ab plane": "over 50"}, "hole_density_of_states_mass_mₑ": 12, "effective_density_of_valence_states_at_300_K_per_cm3": 1e+21, "valence_top_at": "zone-boundary point k = (0.5, 0.5, 0.5)", "distance_to_the_next_valence_band_eV": 0.13}, "structure": {"cell": {"a": 4.848, "b": 5.136, "c": 8.354, "alpha": 71.2, "beta": 77.2, "gamma": 62.82}, "sites": [["Rb", "1a", 0, 0, 0], ["Co", "1h", 0.5, 0.5, 0.5], ["Cr", "2i", 0.1708, 0.2284, 0.3133], ["O", "2i", 0.212, 0.559, 0.693], ["O", "2i", 0.2345, 0.8647, 0.3619], ["O", "2i", 0.3063, 0.2985, 0.4496], ["O", "2i", 0.3252, 0.3143, 0.1253]], "relaxed_in": "r²SCAN+U (U = 2.3 eV on Co and 1 eV on Cr)", "starting_structure": "a calculated one from the Open Quantum Materials Database"}, "ground_state": {"method": "r²SCAN+U", "program": "dft", "energy_above_hull_meV_per_atom": 37, "magnetic_order": "none"}, "notes_on_the_results": {"notes": ["Holes, whose edge lies at the zone-boundary point k = (0.5, 0.5, 0.5): 2.00 mₑ at 8° from [1−10], 9.59 at 5° from [110] and 120 at 2° from the normal to the ab plane, with a harmonic mean of 4.90. Their density-of-states mass, with all bands and valleys, is 11.8 mₑ. At the edge's own wavevector, the next band lies 0.30 eV lower. Among the states within 0.1 eV of the edge, that vertical distance falls to about 0.13 eV."], "on_the_method": {"known_error": "We have no test on bands as narrow as its electrons' and holes', whose masses depend strongly on the functional and the U, and whose real carriers often hop as small polarons."}}, "run_times": {"this_property": ["r²SCAN+U single point with band energies, 5 runs (12 atoms, 224 k-points): from 15 s (bands at 2 k-points) to 26 s (bands at 320 k-points) on 16 vCPUs (Intel Xeon), summing to 1.7 min.", "BoltzTraP2, band interpolation and Boltzmann transport (12 atoms, 5 bands, 438 irreducible k-points): 5 s on 4 vCPUs (AMD EPYC).", "Together these used 28 vCPU-minutes."]}}